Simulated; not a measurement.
{"material": "amorphous Y₃₈Zn₃₆Si₂₆ oxide", "family": "silicate glasses and oxynitrides", "design": {"base": "Si", "second": "Zn", "second_percent": 36, "third": "Y", "third_percent": 38, "fourth": null, "fourth_percent": 0, "nitrogen": 0}, "nominal_atomic_percent": {"O": 59.18, "Si": 10.61, "Y": 15.51, "Zn": 14.69}, "method": "The learned potential PET-MAD-S 1.6 cooled 6 melts of about 102 atoms (starting temperature 3500 to 4200 K) at 78 to 92 K/ps, with its pressure corrected to DFT's, to 45% of their starting temperature, and then to 300 K in a few ps. r²SCAN+rVV10 then relaxed each glass's atoms and volume at 0 K. Springs kept the hot anions from pairing. So fast a quench leaves more disorder than a real glass has, and the composition may really crystallise or unmix. VASP then calculated the cells in r²SCAN+rVV10 at one k-point, without spin. A cell counts as relaxed if no force is over 0.15 eV/Å. A learned potential proposes how the ions follow a strain or a field, and directions in which it slides are pinned. That can leave one cell's modulus a fifth too high. The moduli are Voigt's averages, an upper bound. Neighbours are counted within 1.32 times the cation's usual distance to its three nearest anions, and their means are over the cations. The mean bond length averages each kind of bond's median. The formation energy is from the elements' crystals and molecules, whose runs had their own cutoff and k-meshes, with no correction. The electrons' responses are plain r²SCAN's. The spectrum is of independent electrons on a finer mesh, with the empty bands raised by HSE06's shift. Tauc's line is fitted where α is 30,000 to 200,000 per cm, and no gap is given where it ends well below the cells' lowest transitions. The index is at 633 nm, from ε∞ in a finite field, with that spectrum's dispersion.", "check_against_measurements": {"summary": "Against measurements on dense films and bulk glasses of oxides and oxynitrides, this method's mean error, and its root-mean-square error in a change, were: density 1% low and 5% (45 cases); Young's modulus 18% low and 21% (29 cases); index 1% high and 3% (34 cases); dielectric constant κ 3% low and 37% (76 cases); Tauc gap 13% low and 23% (31 cases, and 1 with no value). Over amorphous materials of all sorts, they were 1% high and 2% for 50 bond lengths, and 1% high and 13% for 53 coordination numbers. No formation energy or thermal conductivity was compared.", "properties": {"density": {"bar": "met", "least_change_taken_as_resolved": "12%"}, "Young's modulus": {"bar": "missed, with an error in a change of 21% (23% among films), against a bar of 11% and 64% for predicting no change", "least_change_taken_as_resolved": "26%"}, "refractive index": {"bar": "missed, with an error in a change of 4.1% among films, against a bar of 3.5% and 19% for predicting no change", "least_change_taken_as_resolved": "7%"}, "dielectric constant κ": {"bar": "missed, with an error in a change of 37% (45% among films), against a bar of 15% and 90% for predicting no change", "least_change_taken_as_resolved": "57%"}, "Tauc gap": {"bar": "missed, with an error in a change of 23%, against a bar of 9% and 39% for predicting no change", "least_change_taken_as_resolved": "26%"}, "mean bond length": {"bar": "missed, with an error in a change of 2.7% among films, against a bar of 2% and 22% for predicting no change", "least_change_taken_as_resolved": "4%"}, "mean coordination number": {"bar": "missed, with an error in a change of 13% (15% among films), against a bar of 10% and 69% for predicting no change", "least_change_taken_as_resolved": "17%"}}}, "density_g_per_cm3": {"mean": 4.56, "standard_error": 0.037, "cells": 6}, "youngs_modulus_gpa": {"mean": 95.084, "standard_error": 3.624, "cells": 6}, "refractive_index": {"mean": 1.836, "standard_error": 0.007, "cells": 4}, "static_dielectric_constant": {"mean": 11.877, "standard_error": 0.512, "cells": 4}, "tauc_gap_ev": {"mean": 4.402, "standard_error": 0.037, "cells": 4}, "mean_coordination": {"mean": 5.012, "standard_error": 0.024, "cells": 6}, "mean_bond_length_angstrom": {"mean": 2.072, "standard_error": 0.004, "cells": 6}, "formation_energy_ev_per_atom": {"mean": -2.931, "standard_error": 0.007, "cells": 6}, "reuss_lower_bound_on_youngs_modulus_gpa": 84.064, "neighbours": {"O": {"Si": {"number": 0.714, "median_distance_angstrom": 1.632}, "Y": {"number": 1.714, "median_distance_angstrom": 2.311}, "Zn": {"number": 1.027, "median_distance_angstrom": 1.98}}, "Si": {"O": {"number": 4.0, "median_distance_angstrom": 1.632}}, "Y": {"O": {"number": 6.5, "median_distance_angstrom": 2.311}}, "Zn": {"O": {"number": 4.156, "median_distance_angstrom": 1.98}}}, "spectrum": {"note": "Near and below the gap it includes the defect states that so fast a quench leaves.", "photon_energy_ev": [3.4, 3.9, 4.4, 4.9, 5.4, 5.9, 6.4, 6.9, 7.4], "epsilon_2": [0.0, 0.0, 0.011, 0.086, 0.283, 0.455, 0.687, 1.036, 1.576]}, "notes_on_the_results": {"remarks": ["HSE06's highest filled and lowest empty levels at Γ, which may be a defect's, lie 4.49, 4.44, 4.46, 4.36 eV apart in the cells. It puts the six levels on each side of the gap 1.24 eV further apart, on average, than r²SCAN does.", "Tauc's line is fitted to the cells' mean r²SCAN spectrum of independent electrons, raised by that much, where α is 30,000 to 200,000 cm⁻¹. α first reaches 10,000 cm⁻¹ at 4.90 eV and 100,000 cm⁻¹ at 6.40 eV.", "The cells' own indices are 1.820, 1.852, 1.837, 1.836, and those cells' mean density is 4.528 g/cm³."]}, "run_times": ["melt and quench on the learned potential PET-MAD-S 1.6 (with VASP's single points, to correct its pressure), 6 runs (100 to 103 atoms): 8,020 to 12,089 s each on 4 vCPUs (AMD EPYC).", "r²SCAN+rVV10 relaxation in VASP, 6 runs (100 to 103 atoms): 512 to 2,275 s each on 16 vCPUs (AMD EPYC, Intel Xeon).", "r²SCAN response to a field in VASP, 4 runs (103 atoms): 1,211 to 3,146 s each on 16 vCPUs (AMD EPYC, Intel Xeon).", "r²SCAN+rVV10 force constants in VASP, 4 runs (103 atoms): 1,315 to 1,425 s each on 16 vCPUs (AMD EPYC, Intel Xeon).", "r²SCAN+rVV10 elastic constants in VASP, 6 runs (100 to 103 atoms): 2,186 to 2,808 s each on 16 vCPUs (AMD EPYC).", "HSE06 levels in VASP, 4 runs (103 atoms): 202 to 441 s each on 16 vCPUs (AMD EPYC, Intel Xeon).", "r²SCAN optical spectrum in VASP, 4 runs (103 atoms): 821 to 1,293 s each on 16 vCPUs (AMD EPYC)."]}